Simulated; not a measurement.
{"formula": "CrMn2Ni9", "space_group": "P4/mmm", "property": "orbital make-up of the electronic states", "method": {"name": "r²SCAN, with Löwdin's projections of the states", "program": "our DFT code", "known_error": "In our tests on 61 crystals, our DFT code and VASP agreed within 0.05 eV on a centre and 1 point on a share nine times in ten, but another choice of orbitals often changes a share by 10 to 60% of itself, and typically moves a centre by 0.1 eV, or by 0.3 for an early metal's d and 0.7 for a metal's p."}, "notes": ["Our DFT code projects the states on free atoms' orbitals, made orthogonal by Löwdin's method, and our own script averages over energy, so counts and shares are approximate.", "A shell's centre is the mean energy of the middle 80% of its filled states, over all its element's atoms, and its marks are the means around their 10% and 90% points. Its count includes its share of the bonds, so a formally empty shell has one too.", "Energies are from the Fermi level, and states are counted down to −12 eV, or −17 for Cr 3d. A shell may have gaps between its marks, so its centre is a mean and needn't be a level. Weight in a distant band can pull a mark far out, and the centre too.", "Densities of states are of both spins, and are converged to about 5%, except beside narrow peaks and in dips. Those at the Fermi level are averaged over about 0.1 eV, so beside a steep edge they take in its tail.", "The rest of the states lies in shells that aren't named, such as most elements' outer s, or in no orbital, as between the atoms. Most metals' empty p shells aren't projected on, so their neighbours' counts and shares take in part of that weight.", "The remaining notes are on the crystal's structure and ground state.", "r²SCAN puts the magnetic metals Cr, Fe and Co too low in energy beside many of their compounds, so one that has been made can seem unstable, most of all where that element is among its competing phases.", "r²SCAN can give a metal moments that are too large, or that the real one lacks, and can choose the wrong order."], "structure": {"cell": {"a": 3.537, "c": 10.642}, "sites": [["Cr", "1a", 0, 0, 0], ["Mn", "2g", 0, 0, 0.3333], ["Ni", "1c", 0.5, 0.5, 0], ["Ni", "2e", 0, 0.5, 0.5], ["Ni", "2h", 0.5, 0.5, 0.3325], ["Ni", "4i", 0, 0.5, 0.1646]], "relaxed_in": "r²SCAN", "starting_structure": "a calculated one from the Alexandria database"}, "values": {"filled_shells": {"Cr 3d": {"electrons_per_atom": 5.2, "centre_eV": -2.15, "lower_mark_eV": -4.6, "upper_mark_eV": -0.3}, "Mn 3d": {"electrons_per_atom": 5.7, "centre_eV": -2.56, "lower_mark_eV": -4.6, "upper_mark_eV": -0.8}, "Ni 3d": {"electrons_per_atom": 8.8, "centre_eV": -2.18, "lower_mark_eV": -4.0, "upper_mark_eV": -0.8}}, "states_at_the_fermi_level_per_eV_per_atom": 0.56, "mean_states_per_eV_per_atom_in_ranges_from_the_fermi_level": {"−1.5 to 0 eV": 1.85, "−0.3 to 0 eV": 0.66, "0 to 0.3 eV": 0.72, "0 to 1.5 eV": 0.46}, "shares_at_the_fermi_level_percent": {"Ni 3d": 67, "Cr 3d": 17, "Mn 3d": 4, "the rest": 12}, "states_at_the_fermi_level_per_eV_per_atom_of_its_element": {"Cr 3d": 1.14, "Mn 3d": 0.14, "Ni 3d": 0.5}}, "ground_state": {"method": "r²SCAN", "program": "our DFT code", "energy_above_hull_meV_per_atom": 10, "magnetic_order": "ferromagnetic"}, "notes_on_the_results": {"notes": ["Within 1.5 eV of the Fermi level the density of states, per eV and atom and averaged over about 0.1 eV, is highest (2.86) at −1.00 eV. Within 1.5 eV of the Fermi level it is lowest (0.16) at +1.00 eV."]}, "run_times": {"this_property": ["Our DFT code, r²SCAN single point with density of states (12 atoms, 400 k-points, 2,527-point k-mesh for the density of states, spin-polarised): 68 s on 16 vCPUs (AMD EPYC)."]}}